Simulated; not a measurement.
{"formula": "Fe3O4", "space_group": "Imma", "property": "a first look at the phonon spectrum and its stability", "method": {"name": "harmonic phonons in a learned potential, starting from the crystal as relaxed in r²SCAN+U (U = 2.5 eV on Fe)", "program": "the learned potential PET-OMat", "settings": {"potential": "PET-OMat"}, "run_in": "PET-OMat", "by_quantity": ["standard entropy: PET-OMat, harmonic, on a structure that the potential relaxed and DFT didn't, at 298 K", "heat capacity: PET-OMat, harmonic, at constant volume, on a structure that the potential relaxed and DFT didn't, at 298 K", "highest phonon at Γ without LO–TO splitting: PET-OMat, harmonic, on a structure that the potential relaxed and DFT didn't"], "in_general": "The potential, and not DFT, relaxes the crystal. Force constants come from moving each atom in a supercell. A potential has no electric fields or spins, so the LO–TO splitting is missing. In PET-MAD, 14 of 217 non-magnetic crystals known at room temperature have imaginary modes, and nine in ten of the stable ones' entropies lie within 8% of measured ones (CRC Handbook; Robie and Hemingway, 1995). The potential gives the forces, and no DFT is run. Our own scripts relax the crystal, and find the force constants and frequencies at the calculated wavevectors. phonopy interpolates, and the scripts sum over its modes."}, "notes": ["Dispersion: every mode's frequency in cm⁻¹ along three lines from Γ, in the reciprocal axes of the conventional cell, up to the wave that doubles the primitive cell. A point with * is interpolated."], "caution": "Some of these results are doubtful; see the notes after them.", "values": {"has_no_imaginary_phonon_by_a_learned_potential": true, "lowest_optical_phonon_at_Γ_(negative_if_imaginary)_by_a_learned_potential_in_cm⁻¹": 136, "highest_phonon_at_Γ_without_the_LO_shift_by_a_learned_potential_in_cm⁻¹": 913, "lowest_phonon_among_the_waves_that_double_the_cell_(negative_if_imaginary)_by_a_learned_potential_in_cm⁻¹": 94, "most_imaginary_phonon_(negative_or_0_if_there_is_none)_by_a_learned_potential_in_cm⁻¹": 0, "top_of_the_phonon_spectrum_by_a_learned_potential_in_cm⁻¹": 913, "mean_phonon_frequency_by_a_learned_potential_in_cm⁻¹": 329, "ratio_of_the_lowest_phonon_gap's_upper_edge_to_its_lower_(1_if_there_is_no_gap)_by_a_learned_potential": 1.12, "zero-point_energy_by_a_learned_potential_in_meV_per_atom": 61.3, "vibrational_entropy_at_298_K_by_a_learned_potential_in_J/(K·mol_of_atoms)": 19.2, "harmonic_heat_capacity_at_298_K_by_a_learned_potential_in_J/(K·mol_of_atoms)": 19.9}, "structure": {"cell": {"a": 5.914, "b": 5.979, "c": 8.506}, "sites": [["Fe", "4a", 0, 0, 0], ["Fe", "4c", 0.25, 0.25, 0.25], ["Fe", "4e", 0, 0.25, 0.6309], ["O", "8h", 0, 0.0041, 0.2382], ["O", "8i", 0.2358, 0.25, 0.9982]], "relaxed_in": "r²SCAN+U (U = 2.5 eV on Fe)", "starting_structure": "a measured one from the Crystallography Open Database"}, "notes_on_the_results": {"notes": ["Harmonic phonons in the learned potential PET-OMat, which learned PBE, from moving each atom in a supercell at least 12 Å across. The potential itself relaxed the crystal, to 11.26 Å³ per atom, and every value here is for that structure, which DFT didn't relax. The potential has no electric fields, so a polar insulator's LO–TO splitting is missing, and the top of its spectrum may be too low. PET-OMat learned the oxides and fluorides of Fe with a Hubbard U. PET-OMat takes no spins as input, and learned mostly from parallel ones.", "Stability: no mode is imaginary at the wavevectors that were calculated. Between them the interpolation dips to 27i cm⁻¹ in a few modes, which is probably its own error. A weak instability to a uniform strain can be missed.", "At Γ the optical modes are at 136, 138, 138, 152, 179, 187, 195, 197, 208, 225, 225, 231, 277, 291, 295, 306, 322, 323, 323, 336, 338, 361, 365, 366, 368, 379, 416, 423, 449, 451, 452, 461, 490, 490, 519, 521, 553, 654 and 913 cm⁻¹. No mode elsewhere is higher.", "On the zone's boundary, where a wave doubles the cell, the lowest mode at each point is 94 cm⁻¹ at q = (1/2, 0, 1/2), 99 cm⁻¹ at q = (0, 1/2, 1/2), 110 cm⁻¹ at q = (0, 0, 1) and 127 cm⁻¹ at q = (1/2, 1/2, 0). The softest has 73% of its kinetic energy on Fe and 27% on O. Fe moves furthest. Here q is in the reciprocal axes of the conventional cell.", "Branches, with each element's share of their kinetic energy: 40 from 0 to 572 cm⁻¹ (55% O, 45% Fe); 2 from 638 to 913 cm⁻¹ (96% O). The gap between them is 66 cm⁻¹ wide, and the frequency of its upper edge is 1.12 times that of its lower edge.", "The mean frequency is 329 cm⁻¹. By element it is 231 for Fe and 403 for O. At 298 K the root-mean-square displacement along one axis, averaged over all directions, is 0.078 Å for Fe and 0.086 Å for O. No displacement here counts as a value, and each may be far off, since they rest on the longest waves, which the interpolation makes too soft.", "The zero-point energy is 61.3 meV per atom, and the vibrational free energy, with it, is 36 meV per atom at 298 K, −50 at 600 K and −221 at 1000 K. At 298 K the entropy is 19.2 and the heat capacity at constant volume 19.9 J/(K·mol of atoms), which is 80% of 3R. These leave out anharmonicity, thermal expansion and any part of the electrons or spins.", "Along (ζ, 0, 0), ζ = 0: 0 (×3), 136, 138, 138, 152, 179, 187, 195, 197, 208, 225, 225, 231, 277, 291, 295, 306, 322, 323, 323, 336, 338, 361, 366, 366, 368, 379, 416, 423, 449, 451, 452, 461, 490, 490, 519, 521, 553, 654, 913; ζ = 1/2*: 93, 109, 121, 141, 150, 157, 159, 164, 171, 174, 177, 220, 232, 260, 275, 283, 284, 291, 301, 318, 320, 326, 332, 338, 354, 359, 372, 384, 390, 404, 426, 436, 439, 455, 484, 498, 513, 514, 518, 541, 679, 770; ζ = 1: 110, 115, 134, 142, 155, 158, 165, 174, 179, 188, 210, 217, 224, 226, 229, 262, 280, 281, 303, 318, 318, 322, 328, 343, 362, 363, 364, 371, 404, 410, 413, 426, 434, 456, 468, 468, 496, 512, 524, 570, 646, 704.", "Along (0, ζ, 0), ζ = 0: as above; ζ = 1/2*: 66, 86, 127, 127, 147, 158, 159, 170, 175, 185, 199, 215, 235, 254, 266, 278, 283, 297, 303, 308, 314, 328, 332, 344, 350, 351, 357, 376, 392, 414, 426, 434, 446, 461, 464, 471, 492, 509, 523, 562, 646, 687; ζ = 1: 110, 115, 134, 142, 155, 158, 165, 174, 179, 188, 210, 217, 224, 226, 229, 262, 280, 281, 303, 318, 318, 322, 328, 343, 362, 363, 364, 371, 404, 410, 413, 426, 434, 456, 468, 468, 496, 512, 524, 570, 646, 704.", "Along (0, 0, ζ), ζ = 0: as above; ζ = 1/2*: 70, 75, 113, 128, 143, 151, 151, 154, 190, 197, 199, 202, 213, 227, 252, 289, 289, 292, 312 (×2), 320, 325, 330, 342, 346, 356, 359, 372, 376, 420, 430, 438, 439, 462, 464, 485, 507, 509, 524, 547, 646, 822; ζ = 1: 110, 115, 134, 142, 155, 158, 165, 174, 179, 188, 210, 217, 224, 226, 229, 262, 280, 281, 303, 318, 318, 322, 328, 343, 362, 363, 364, 371, 404, 410, 413, 426, 434, 456, 468, 468, 496, 512, 524, 570, 646, 704."], "on_the_method": {"caveats": ["Stability: no mode is imaginary at the wavevectors that were calculated. Between them the interpolation dips to 27i cm⁻¹ in a few modes, which is probably its own error."]}}, "run_times": {"this_calculation": ["The learned potential PET-OMat, relaxation, and finite-displacement phonons in a supercell (112 atoms, 84 displacements): 44 s on 4 vCPUs (AMD EPYC).", "phonopy, phonon spectrum and thermal properties from given force constants (14 atoms): 4 s on 4 vCPUs (AMD EPYC).", "phonopy, phonon dispersion from given force constants (14 atoms): 2 s on 4 vCPUs (AMD EPYC).", "Together these used 3.3 vCPU-minutes."]}}